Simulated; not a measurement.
{"formula": "La2IrPdZn", "space_group": "P4/nmm", "property": "relaxed structure and formation energy", "method": {"name": "r²SCAN", "program": "our DFT code", "known_error": "On alloys and other crystals with few anions or none in our tests, it missed measured formation enthalpies by 0.05 eV per atom and volumes by 1.5% on average. Its competing phases and elements may have used any of our builds. Put on one zero, their energies agreed within 0.13 meV per atom in nine of ten, but about one magnetic run in fifty ended in another state."}, "notes": ["A learned potential took the relaxation's first steps, and DFT finished it. No distortion of lower symmetry was looked for, except any that an order of spins or orbitals brings, so the crystal may be unstable against one.", "The values with spin–orbit coupling rest on a further run, with no atom moved. All the others leave it out. In our tests on six compounds, our DFT code and VASP differed by 0.01 eV per atom on average in the coupling's effect on the formation energy.", "The hull is built from a list of measured and predicted phases of these elements, in the same method. Most of those were relaxed by a learned potential and then loosely by DFT, which in a few left the potential's cell as it was.", "In our tests the cohesive energies of 22 transition metals missed by 0.4 eV per atom on average, and a compound carries its elements' errors in proportion.", "The states at the Fermi level are averaged over about 0.1 eV.", "A label such as La1 counts that element's sites, in the structure's order.", "Our list of phases has no other structure of this formula, so none was compared."], "values": {"formation_energy_eV_per_atom": -0.706, "energy_above_hull_meV_per_atom": 55, "cohesive_energy_eV_per_atom": 4.82, "band_gap_eV": 0.0, "states_at_fermi_level_per_eV_per_atom": 0.46, "unenhanced_sommerfeld_coefficient_mJ_per_K2_per_mol_of_atoms": 1.09, "density_g_per_cm3": 8.87, "volume_Å3_per_atom": 24.02, "magnetic_order": "none", "formation_energy_with_spin_orbit_eV_per_atom": -0.68, "band_gap_with_spin_orbit_eV": 0.0, "states_at_fermi_level_with_spin_orbit_per_eV_per_atom": 0.48, "dimensions_of_bonding": 3, "is_polar": false, "nearest_neighbours_Å": {"Pd–Zn": 2.63, "La–Ir": 2.7}, "neighbours": {"La1": "1 Ir at 2.70 Å, 4 Pd at 3.12 Å and 4 Zn at 3.34 Å", "La2": "5 Ir (4 at 2.96 and 1 at 3.01 Å) and 1 Pd at 3.81 Å", "Ir": "6 La (1 at 2.70, 4 at 2.96 and 1 at 3.01 Å) [octahedron, uneven bonds]", "Pd": "4 Zn at 2.63 Å and 5 La (4 at 3.12 and 1 at 3.81 Å)", "Zn": "4 Pd at 2.63 Å, 4 Zn at 2.96 Å and 4 La at 3.34 Å [distorted cuboctahedron]"}, "lowest_mixture_of_other_formulas": [{"formula": "La2IrPd", "space_group": "P2_1/m", "share_of_atoms": 0.4, "formation_energy_eV_per_atom": -0.851, "structure_is_from": "OQMD"}, {"formula": "LaIrZn", "space_group": "Pnma", "share_of_atoms": 0.3, "formation_energy_eV_per_atom": -0.681, "structure_is_by_analogy": true}, {"formula": "LaPdZn", "space_group": "Pnma", "share_of_atoms": 0.3, "formation_energy_eV_per_atom": -0.723, "structure_is_from": "the Materials Project"}], "energy_above_that_mixture_meV_per_atom": 55}, "structure": {"origin_choice": 2, "cell": {"a": 4.183, "c": 13.728}, "sites": [["La", "2c", 0.25, 0.25, 0.1896], ["La", "2c", 0.25, 0.25, 0.6058], ["Ir", "2c", 0.25, 0.25, 0.3864], ["Pd", "2c", 0.25, 0.25, 0.8837], ["Zn", "2a", 0.75, 0.25, 0]], "relaxed_in": "r²SCAN", "before_relaxation": {"source": "a calculated one from the Alexandria database", "space_group": "P4/nmm", "origin_choice": 2, "cell": {"a": 4.214, "c": 13.662}, "sites": [["La", "2c", 0.25, 0.25, 0.1881], ["La", "2c", 0.25, 0.25, 0.6071], ["Ir", "2c", 0.25, 0.25, 0.3873], ["Pd", "2c", 0.25, 0.25, 0.879], ["Zn", "2a", 0.75, 0.25, 0]]}}, "notes_on_the_results": {"notes": ["The formation energy is relative to double hcp La, fcc Ir, fcc Pd (ferromagnetic in r²SCAN, unlike the real metal; the moments lower that metal by about 10 meV per Pd atom) and hcp Zn.", "No lower state came from starting with parallel spins."]}, "run_times": {"relaxation_and_ground_state": ["The learned potential PET-MAD, first guess at the structure, which DFT may not use (10 atoms): 15 s on 4 vCPUs (AMD EPYC).", "Our DFT code, r²SCAN single point, 5 runs (10 atoms): from 14 s (36 k-points, spin-polarised) to 33 s (392 k-points) on 4 vCPUs (Intel Xeon), summing to 1.9 min.", "Our DFT code, r²SCAN relaxation (10 atoms, 243 k-points, 6 steps): 13 s on 16 vCPUs (Intel Xeon).", "Our DFT code, r²SCAN single point with band energies (10 atoms, 196 k-points, bands at 111 k-points): 18 s on 16 vCPUs (Intel Xeon).", "Our DFT code, r²SCAN single point with density of states (10 atoms, 147 k-points, 1,176-point k-mesh for the density of states): 11 s on 16 vCPUs (Intel Xeon).", "Our DFT code, r²SCAN+SOC single point with density of states (10 atoms, 147 k-points, 1,176-point k-mesh for the density of states): 48 s on 16 vCPUs (Intel Xeon).", "Together these used 33 vCPU-minutes."]}}